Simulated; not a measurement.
{"material": "amorphous SiO₂/largely crystalline HfO₂ with an oxide layer of 75% Ta and 25% In", "family": "dipole layers between amorphous silica and largely crystalline hafnia", "design": {"dopant": "In", "codopant": "Ta", "share": 75}, "added_cations_1e14_per_cm2": {"In": 1.81, "Ta": 5.44}, "method": "Learned potentials made this structure. NEP89 quenched the two films, and PET-MAD relaxed them, and then, with every mass set to 25 u, melted the middle of the stack at 5000 K, held it at 3200 K for 4.5 ps, cooled it to 1400 K in 9 ps and then to 100 K, and relaxed it. r²SCAN at 500 eV (PAW, Γ point, dipole correction) then relaxed it for up to 12 steps, towards 0.12 eV/Å. Atoms tagged 0 stayed where the potentials put them, and those tagged 2 moved as one body. The undoped stacks' and crystalline oxides' values were calculated beforehand in the DFT code, with the same PAW files. A threshold shift is the vacuum step of a blank, which is the same stack with a layer of HfO₂, less this stack's.", "check_against_measurements": "This method missed its check: for six elements, differences between mean shifts were 0.32 V off, where 0.25 was allowed and predicting no change gives 0.44. That supports a large change's direction, and not its size. The other quantities are unchecked. No measured shift was compared for In.", "limits": "There is no silicon channel, gate metal or fixed charge, and the layer was put at the interface by hand. The potentials have no explicit long-range electrostatics. PET-MAD's energies favour large dipoles more than r²SCAN's do, so it probably exaggerates differences between layers. The slab's free faces can set its gap. The melt's height is fixed by an assumed volume for each oxide, which the added thickness mostly repeats.", "note": "This is one small glass. Its step scatters from glass to glass by 0.6 to 1.2 V, depending on the layer, so only the mean of many is a prediction. A state's shares are as the DFT code divides it among the atoms, and another division would give other shares.", "zero_of_the_shifts": "The blank only adds HfO₂ to HfO₂, which should shift nothing, yet its vacuum step lies 0.26 ± 0.05 V from that of the stack with no layer, for an unknown cause. So the zero of these shifts is unsure by about that much, and those from the blank were mostly more negative than the measured ones. This layer's mean shift is negative from the blank and positive from the stack with no layer, so the calculation doesn't show which way it moves a threshold.", "threshold_shift_of_all_cells_V": {"mean": -0.148, "standard_error": 0.063, "cells": 125, "mean_from_the_stack_with_no_layer": 0.108}, "r2SCAN": {"vacuum_step_hafnia_less_silica_eV": -2.216, "slab_gap_eV": 3.705, "highest_filled_state_shares": {"O": 0.95, "Si": 0.02, "Hf": 0.02, "Ta": 0.01, "In": 0.01}, "lowest_empty_state_shares": {"O": 0.39, "Si": 0.0, "Hf": 0.16, "Ta": 0.45, "In": 0.0}, "threshold_shift_V": 0.754, "largest_force_left_eV_per_angstrom": 0.062, "dopants": {"In": {"effective_coordination_number": 4.58, "oxygen_bond_angstrom": 2.107, "share_of_its_oxygens_on_Si": 0.3, "share_of_its_oxygens_on_Hf": 0.4}, "Ta": {"effective_coordination_number": 4.78, "oxygen_bond_angstrom": 1.924, "share_of_its_oxygens_on_Si": 0.08, "share_of_its_oxygens_on_Hf": 0.73}}, "Si_O_Si_bridges": 46, "oxygens_on_one_Si": 5, "O_O_bonds": 0}, "structure_from_the_learned_potentials": {"cell_angstrom": [10.5, 10.5, 30.0], "elements": "O Si O O O O O O O O O O O Si Si Si O O Si Si O O O O Si Si O Si Si O Si O Si O O O O Si O Si Si O O O Si O O O O O Si O O O O O O O Si O Si O Si O O Si Si Si Si O O O Hf O O Hf Hf O O O O O O O O O O O O Hf O O O Hf O Hf O O O O O O Hf O Hf O O Hf Hf Hf O O Hf O O O Hf Hf O O O O Hf O Hf Hf O Hf O Hf O Hf O O Hf Hf O O O Hf O O O Hf O O O O O O O Ta O O Ta O O O O In O O O In Ta Ta Ta O O Ta", "tags": "01100111000100001100110111110001100100111000001010010110000111100011001111121122222111212221111211212221112211212222112211212122112221122211121211111111111111111111111111", "positions_angstrom": [[9.02, 7.674, 6.351], [10.024, 7.412, 11.678], [3.378, 7.288, 11.087], [6.569, 7.898, 8.961], [5.704, 0.952, 8.003], [2.176, 9.096, 13.135], [10.256, 5.838, 12.159], [2.423, 1.851, 9.914], [7.184, 9.766, 6.414], [5.627, 4.313, 5.785], [6.888, 3.154, 7.67], [3.891, 3.024, 11.65], [9.786, 10.264, 6.311], [10.114, 6.482, 6.689], [3.222, 9.884, 6.632], [6.782, 3.162, 6.042], [10.163, 8.255, 13.088], [4.667, 5.868, 13.004], [4.653, 4.762, 7.051], [9.652, 3.538, 6.326], [5.595, 5.981, 10.596], [0.789, 7.704, 10.725], [3.261, 10.345, 8.184], [5.879, 2.729, 10.036], [5.909, 5.002, 13.623], [2.079, 6.876, 10.218], [2.075, 9.871, 10.493], [0.998, 8.434, 14.033], [9.175, 4.836, 8.948], [6.327, 1.685, 5.551], [5.993, 0.391, 6.479], [7.018, 9.823, 10.76], [2.715, 10.107, 11.984], [0.166, 2.249, 6.184], [3.303, 5.57, 6.626], [9.817, 4.221, 10.28], [5.41, 5.811, 8.017], [2.508, 6.942, 7.044], [4.301, 10.124, 11.783], [5.479, 2.681, 11.597], [7.778, 8.755, 9.76], [2.224, 7.022, 8.636], [3.272, 8.268, 6.551], [9.987, 6.098, 8.281], [8.67, 9.215, 6.842], [1.891, 0.118, 6.01], [8.711, 7.833, 10.8], [4.352, 3.371, 7.888], [6.098, 1.272, 12.18], [10.084, 5.055, 5.879], [0.534, 0.724, 6.714], [1.765, 5.313, 10.477], [1.067, 7.062, 6.332], [2.21, 1.091, 12.426], [6.231, 3.766, 12.572], [8.748, 9.251, 8.463], [8.274, 3.358, 5.47], [9.363, 3.619, 7.909], [5.638, 2.512, 8.476], [5.707, 8.129, 12.07], [5.901, 9.804, 12.048], [9.65, 4.858, 15.469], [0.504, 4.675, 11.26], [4.597, 10.316, 5.911], [0.81, 0.624, 8.343], [6.348, 6.304, 9.217], [2.423, 2.381, 11.461], [4.819, 6.861, 11.716], [2.168, 0.381, 9.233], [7.698, 5.417, 9.212], [6.293, 9.855, 13.71], [1.196, 3.367, 11.921], [4.018, 7.414, 17.908], [6.747, 7.767, 16.821], [0.236, 3.599, 20.853], [1.966, 0.78, 24.097], [1.889, 7.998, 20.248], [2.022, 3.077, 19.068], [3.715, 7.179, 24.529], [3.715, 9.986, 24.47], [7.214, 9.988, 24.477], [7.216, 1.929, 24.528], [3.715, 4.736, 24.475], [0.064, 0.903, 20.442], [7.126, 3.565, 20.85], [3.819, 3.86, 20.819], [8.955, 4.783, 22.521], [9.728, 7.39, 16.303], [8.964, 7.504, 22.714], [8.964, 0.782, 24.1], [5.464, 10.031, 22.516], [7.148, 8.795, 20.753], [3.067, 6.336, 19.774], [5.36, 10.156, 20.42], [0.437, 6.135, 20.28], [1.965, 6.03, 24.102], [10.179, 2.552, 16.988], [5.558, 4.276, 15.047], [8.954, 10.031, 22.516], [3.94, 1.167, 20.704], [7.213, 4.738, 24.483], [5.464, 4.782, 22.52], [5.466, 0.781, 24.101], [0.118, 8.743, 20.862], [5.644, 4.94, 20.43], [5.558, 6.152, 18.76], [3.715, 1.927, 24.527], [0.216, 3.367, 23.002], [6.025, 9.431, 15.678], [1.976, 4.706, 20.34], [1.963, 4.778, 22.519], [7.546, 6.122, 20.22], [3.717, 8.616, 22.999], [1.966, 2.252, 22.71], [5.465, 7.504, 22.716], [1.962, 10.027, 22.514], [5.494, 4.569, 17.045], [9.237, 5.058, 20.481], [0.213, 9.986, 24.467], [0.216, 7.179, 24.527], [3.642, 8.811, 20.89], [5.653, 0.725, 16.025], [0.216, 8.616, 22.998], [7.21, 0.818, 20.706], [7.215, 3.372, 23.004], [9.067, 10.141, 20.366], [7.217, 7.18, 24.53], [3.716, 3.367, 23.001], [2.232, 8.409, 18.327], [2.262, 10.026, 16.856], [0.217, 1.927, 24.526], [8.964, 6.033, 24.105], [5.468, 2.254, 22.716], [5.364, 8.779, 18.859], [7.063, 7.705, 18.962], [5.466, 6.032, 24.106], [8.965, 2.255, 22.714], [0.214, 4.737, 24.473], [7.508, 4.993, 16.898], [0.034, 2.233, 19.024], [5.465, 3.565, 18.98], [1.965, 7.501, 22.712], [7.157, 2.605, 17.35], [7.215, 8.621, 23.002], [0.727, 9.318, 15.398], [3.018, 0.726, 18.249], [4.049, 3.014, 17.053], [8.128, 2.491, 14.785], [8.797, 8.803, 18.607], [4.288, 2.196, 14.099], [1.986, 4.111, 15.033], [9.602, 9.216, 16.823], [8.702, 1.072, 18.792], [1.478, 6.991, 14.617], [3.832, 2.135, 19.143], [4.015, 8.887, 16.393], [7.161, 6.003, 13.83], [2.229, 1.126, 15.665], [0.386, 10.356, 17.671], [8.025, 6.487, 15.56], [1.294, 5.596, 17.439], [8.95, 3.623, 19.087], [8.154, 9.878, 15.949], [6.327, 1.644, 14.261], [8.625, 3.317, 16.335], [0.917, 5.528, 15.717], [7.214, 2.177, 19.279], [4.111, 5.928, 16.677], [5.606, 1.101, 18.872], [3.17, 2.664, 15.41]]}, "structure_after_r2SCAN": {"cell_angstrom": [10.5, 10.5, 30.0], "elements": "O Si O O O O O O O O O O O Si Si Si O O Si Si O O O O Si Si O Si Si O Si O Si O O O O Si O Si Si O O O Si O O O O O Si O O O O O O O Si O Si O Si O O Si Si Si Si O O O Hf O O Hf Hf O O O O O O O O O O O O Hf O O O Hf O Hf O O O O O O Hf O Hf O O Hf Hf Hf O O Hf O O O Hf Hf O O O O Hf O Hf Hf O Hf O Hf O Hf O O Hf Hf O O O Hf O O O Hf O O O O O O O Ta O O Ta O O O O In O O O In Ta Ta Ta O O Ta", "tags": "01100111000100001100110111110001100100111000001010010110000111100011001111121122222111212221111211212221112211212222112211212122112221122211121211111111111111111111111111", "positions_angstrom": [[9.02, 7.674, 6.351], [10.016, 7.402, 11.657], [3.351, 7.3, 11.079], [6.569, 7.898, 8.961], [5.704, 0.952, 8.003], [2.252, 9.078, 13.09], [10.254, 5.836, 12.151], [2.436, 1.849, 9.907], [7.184, 9.766, 6.414], [5.627, 4.313, 5.785], [6.888, 3.154, 7.67], [3.887, 3.078, 11.61], [9.786, 10.264, 6.311], [10.114, 6.482, 6.689], [3.222, 9.884, 6.632], [6.782, 3.162, 6.042], [10.215, 8.222, 13.082], [4.741, 5.981, 12.994], [4.653, 4.762, 7.051], [9.652, 3.538, 6.326], [5.574, 5.973, 10.579], [0.771, 7.696, 10.7], [3.261, 10.345, 8.184], [5.891, 2.748, 10.015], [6.028, 5.098, 13.472], [2.064, 6.867, 10.206], [2.048, 9.876, 10.491], [1.072, 8.423, 13.979], [9.175, 4.836, 8.948], [6.327, 1.685, 5.551], [5.993, 0.391, 6.479], [7.052, 9.891, 10.683], [2.743, 10.128, 11.946], [0.166, 2.249, 6.184], [3.303, 5.57, 6.626], [9.811, 4.218, 10.281], [5.41, 5.811, 8.017], [2.508, 6.942, 7.044], [4.32, 10.181, 11.695], [5.476, 2.73, 11.558], [7.783, 8.762, 9.736], [2.224, 7.022, 8.636], [3.272, 8.268, 6.551], [9.987, 6.098, 8.281], [8.67, 9.215, 6.842], [1.891, 0.118, 6.01], [8.694, 7.85, 10.813], [4.352, 3.371, 7.888], [6.105, 1.323, 12.137], [10.084, 5.055, 5.879], [0.534, 0.724, 6.714], [1.756, 5.306, 10.478], [1.067, 7.062, 6.332], [2.259, 1.108, 12.425], [6.27, 3.846, 12.444], [8.748, 9.251, 8.463], [8.274, 3.358, 5.47], [9.363, 3.619, 7.909], [5.638, 2.512, 8.476], [5.714, 8.185, 11.914], [5.924, 9.853, 11.935], [9.809, 4.969, 15.382], [0.497, 4.665, 11.259], [4.597, 10.316, 5.911], [0.81, 0.624, 8.343], [6.348, 6.304, 9.217], [2.434, 2.395, 11.442], [4.815, 6.91, 11.656], [2.168, 0.381, 9.233], [7.698, 5.417, 9.212], [6.355, 9.848, 13.568], [1.197, 3.358, 11.917], [4.049, 7.46, 17.691], [6.806, 7.763, 16.563], [0.312, 3.651, 20.485], [2.016, 0.83, 23.767], [1.923, 8.038, 19.992], [2.069, 2.951, 18.725], [3.765, 7.228, 24.198], [3.765, 10.035, 24.139], [7.264, 10.037, 24.147], [7.267, 1.979, 24.197], [3.766, 4.786, 24.144], [0.037, 0.972, 20.219], [7.246, 3.622, 20.538], [3.815, 3.915, 20.397], [9.006, 4.832, 22.191], [9.856, 7.444, 16.263], [9.014, 7.554, 22.383], [9.015, 0.832, 23.769], [5.514, 10.08, 22.186], [7.176, 8.835, 20.458], [3.134, 6.427, 19.503], [5.41, 10.193, 20.102], [0.443, 6.198, 20.007], [2.016, 6.08, 23.771], [10.253, 2.546, 16.656], [5.694, 4.383, 14.896], [9.004, 10.081, 22.185], [4.035, 1.23, 20.482], [7.263, 4.788, 24.152], [5.514, 4.832, 22.19], [5.517, 0.831, 23.771], [0.158, 8.803, 20.548], [5.715, 4.982, 20.135], [5.592, 6.201, 18.498], [3.765, 1.976, 24.197], [0.266, 3.417, 22.671], [6.068, 9.448, 15.489], [1.957, 4.77, 19.74], [2.013, 4.828, 22.189], [7.603, 6.142, 19.918], [3.767, 8.666, 22.668], [2.016, 2.302, 22.38], [5.516, 7.553, 22.386], [2.013, 10.077, 22.184], [5.564, 4.655, 16.835], [9.289, 5.041, 20.146], [0.263, 10.036, 24.137], [0.266, 7.228, 24.197], [3.708, 8.872, 20.552], [5.72, 0.741, 15.859], [0.266, 8.665, 22.667], [7.272, 0.88, 20.432], [7.266, 3.422, 22.674], [9.096, 10.173, 20.075], [7.267, 7.23, 24.2], [3.766, 3.417, 22.671], [2.217, 8.407, 18.042], [2.367, 10.077, 16.682], [0.267, 1.977, 24.196], [9.014, 6.082, 23.774], [5.518, 2.304, 22.385], [5.451, 8.825, 18.539], [7.133, 7.726, 18.681], [5.516, 6.081, 23.775], [9.016, 2.305, 22.383], [0.264, 4.786, 24.142], [7.604, 5.093, 16.74], [0.116, 2.125, 18.671], [5.592, 3.592, 18.726], [2.015, 7.551, 22.382], [7.192, 2.636, 17.048], [7.265, 8.671, 22.671], [0.777, 9.392, 15.273], [3.172, 0.686, 18.058], [4.119, 3.077, 16.856], [8.21, 2.673, 14.548], [8.85, 8.827, 18.38], [4.384, 2.317, 14.007], [2.008, 4.212, 14.963], [9.702, 9.313, 16.648], [8.726, 1.036, 18.45], [1.574, 7.031, 14.676], [3.922, 2.192, 18.929], [4.063, 8.916, 16.165], [7.326, 6.046, 13.634], [2.286, 1.17, 15.492], [0.466, 10.508, 17.539], [8.175, 6.568, 15.372], [1.349, 5.326, 17.593], [9.018, 3.587, 18.716], [8.24, 9.886, 15.751], [6.426, 1.73, 14.183], [8.698, 3.398, 16.151], [1.032, 5.573, 15.802], [7.298, 2.201, 18.989], [4.053, 5.935, 16.503], [5.675, 1.145, 18.598], [3.192, 2.726, 15.259]]}, "run_times": ["melt and quench of 2 cells with the learned potential PET-MAD, 64 runs (170 atoms): 2,376 to 5,275 s each on 4 vCPUs (AMD EPYC, Intel Xeon).", "r²SCAN relaxation, 128 runs (170 atoms): 103 to 959 s each on 16 vCPUs (AMD EPYC, Intel Xeon).", "HSE06 single point, 4 runs (170 atoms): 453 to 756 s each on 16 vCPUs (AMD EPYC, Intel Xeon)."]}